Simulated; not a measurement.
{"formula": "AgIn3P2Se2", "space_group": "P-4m2", "property": "large polarons", "method": {"name": "r²SCAN+rVV10, by Fröhlich's model and Feynman's solution of it, from the band masses, the Born charges and the vibrations at Γ, with the response to a field in r²SCAN", "program": "dft", "known_error": "In our tests on six simple semiconductors and halides, the electrons' coupling lay within 20% of the value that follows from measurements in five (listed by Devreese, arXiv:cond-mat/0004497) and was half of it in CuCl (whose measured phonon we took from memory), and holes, edges of d or f bands and compounds of Pb, Bi or Po weren't tested."}, "notes": ["Spin–orbit coupling is left out. Where an edge is made of the levels of In or Se, other than s levels, it can change that carrier's mass severalfold, and the other values change with the mass.", "Masses are in electron masses, at the polar phonons' energy from each band edge, and α is the Fröhlich coupling. The model leaves out short-range forces, which can trap a carrier whatever its α.", "The remaining notes are on the crystal's structure and ground state.", "r²SCAN+rVV10 puts Cu's and Ag's filled d levels too high, so such a compound's gap is typically 0.6 to 1.1 eV too narrow, and can close."], "caution": "Some of these results are doubtful; see the notes after them.", "values": {"electron_frohlich_coupling": 0.142, "electron_polaron_binding_meV": 4.4, "electron_polaron_mass_m_e": 0.069, "hole_frohlich_coupling": 0.415, "hole_polaron_binding_meV": 13, "hole_polaron_mass_m_e": 0.65, "mean_longitudinal_polar_phonon_meV": 31}, "structure": {"cell": {"a": 4.173, "c": 12.184}, "sites": [["Ag", "1a", 0, 0, 0], ["In", "1d", 0, 0, 0.5], ["In", "2f", 0.5, 0.5, 0.2598], ["P", "2g", 0, 0.5, 0.3796], ["Se", "2g", 0, 0.5, 0.8686]], "relaxed_in": "r²SCAN+rVV10", "starting_structure": "a calculated one, made by putting other elements into a structure from the Materials Project or the Crystallography Open Database and relaxing it with the learned potential PET-OMat"}, "ground_state": {"method": "r²SCAN+rVV10", "program": "dft", "energy_above_hull_meV_per_atom": 12, "magnetic_order": "none"}, "notes_on_the_results": {"notes": ["ε∞ is 9.11 and ε₀ is 12.0, and 1/ε∞ − 1/ε₀, as a mean over directions, is 0.0263. The longitudinal polar modes that screen most lie between 18 and 41 meV.", "Electrons, at Γ: the conductivity mass is 0.067, and α uses ⟨√m⟩² = 0.064. Summed over the polar modes, α is 0.14, and with a mean phonon of 31 meV the length √(ħ/2mω) is 44.0 Å. The polaron is bound by 4.4 meV, and its mass is 0.069.", "Holes, at Γ: the conductivity mass is 0.59, and α uses ⟨√m⟩² = 0.54, over 2 bands. Summed over the polar modes, α is 0.42, and with a mean phonon of 31 meV the length √(ħ/2mω) is 15.1 Å. The polaron is bound by 12.8 meV, and its mass is 0.65. With the band's anisotropy, the coupling adds to the polaron's mass, to first order, as α = 0.51 would in a round band. By direction and band, the masses run from about 0.063 to 5.0 or more, so one mass stands for them only roughly.", "Each band within 0.12 eV of an edge is calculated out to 0.4 Å⁻¹ from it, and interpolated smoothly between the calculated directions. The conductivity mass is from the carriers' mean squared speed in those bands, by Boltzmann's weights. Their kT is set to two fifths of the phonons' energy, so that a parabolic band's current would be carried at that energy.", "For the coupling and the range of masses, a band is taken as a parabola in each direction, which understates α and the polaron's mass where it flattens further out. Where it doesn't reach the phonons' energy, the parabola is fitted where it comes nearest to that, and is rough. In the coupling, a split-off band counts by its Boltzmann factor at 300 K, or is left out if it's over 0.04 eV away and flat in some direction. A polaron's mass is the conductivity mass times the factor that Feynman's whole solution gives for the ellipsoid that best fits its band.", "With so narrow a calculated gap, ε∞ and a light band's mass can be far off, and the polarons' values with them."]}, "run_times": {"this_property": ["r²SCAN+rVV10 finite-difference Γ-point phonons with their ground state (8 atoms, 243 k-points): 1.8 min on 16 vCPUs (AMD EPYC).", "r²SCAN DFPT permittivity and Born charges with their ground state (8 atoms, 243 k-points, 1,176-point k-mesh for the field's response in a reduced basis): 67 s on 16 vCPUs (AMD EPYC).", "r²SCAN+rVV10 single point with band energies, 2 runs (8 atoms, 128 k-points): 13 s (bands at 49 k-points) and 2.1 min (bands at 169 k-points) on 4 vCPUs.", "Together these used 56 vCPU-minutes."]}}